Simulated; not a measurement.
{"formula": "KSrCrCl6", "space_group": "P-31c", "property": "electric field gradients and quadrupole couplings", "method": {"name": "r²SCAN+U+rVV10 (U = 1 eV on Cr)", "program": "dft", "known_error": "In our tests on 74 crystals, none a known magnet or with a U, 83 quadrupole couplings lay typically 10% from the measured ones, but small ones can be far off, and in four salts with nearly degenerate d orbitals Fe's Mössbauer splittings were mostly 1.6 to 3 times too large."}, "notes": ["The gradients are for atoms at rest. Vzz is the tensor's principal value of largest size. A coupling is the size of eQVzz/h, for the isotope's tabulated quadrupole moment Q (Stone, IAEA, INDC(NDS)-0833, 2021).", "The gradients are those of the magnetic state, whose order, uneven filling of the orbitals or slight distortion can give a site a gradient or an asymmetry that the structure's symmetry forbids. Where it makes a site's atoms differ, the largest is given. An NQR line leaves out the hyperfine field of that order, which would split it.", "The remaining notes are on the crystal's structure and ground state.", "In our tests on five chlorides and bromides, the gap in r²SCAN with a U was up to 1.5 eV too narrow.", "r²SCAN+U+rVV10 can choose the wrong magnetic order, or give one to a crystal that really has none."], "caution": "The crystal's structure or ground state is in some doubt; see the notes after the results.", "structure": {"cell": {"a": 6.984, "c": 12.174}, "sites": [["K", "2b", 0, 0, 0], ["Sr", "2c", "1/3", "2/3", 0.25], ["Cr", "2d", "2/3", "1/3", 0.25], ["Cl", "12i", 0.0553, 0.395, 0.6361]], "relaxed_in": "r²SCAN+U+rVV10 (U = 1 eV on Cr)", "starting_structure": "a calculated one from the Alexandria database"}, "values": {"sites": {"K": {"Vzz_1e21_V_per_m2": 0.145, "asymmetry": 0.0, "isotope": "39K", "quadrupole_coupling_size_MHz": 0.211, "highest_NQR_line_MHz": 0.106}, "Sr": {"Vzz_1e21_V_per_m2": 4.6, "asymmetry": 0.0, "isotope": "87Sr", "quadrupole_coupling_size_MHz": 33.9, "highest_NQR_line_MHz": 5.65}, "Cr": {"Vzz_1e21_V_per_m2": -0.172, "asymmetry": 0.0, "isotope": "53Cr", "quadrupole_coupling_size_MHz": 0.625, "highest_NQR_line_MHz": 0.312}, "Cl": {"Vzz_1e21_V_per_m2": 11.5, "asymmetry": 0.33, "Vzz_axis": "towards a neighbouring Cr", "isotope": "35Cl", "quadrupole_coupling_size_MHz": 22.7, "highest_NQR_line_MHz": 11.6}}}, "ground_state": {"method": "r²SCAN+U+rVV10", "program": "dft", "energy_above_hull_meV_per_atom": 56, "magnetic_order": "ferromagnetic", "kind_of_order_is_decided_in_this_method": false}, "notes_on_the_results": {"notes": ["By Löwdin's projections, Cl's p orbital along the axis of Vzz holds 1.72 electrons, and the two across it 1.90 each on average. These counts move charge from anions to cations, so they compare only between sites with like neighbours, and to about 0.03 electron. In our tests an imbalance of under 0.2 electron followed the gradient poorly.", "The remaining notes are on the crystal's structure and ground state.", "The magnetic order is undecided, since the lowest states are too close to rank with confidence."]}, "run_times": {"this_property": ["r²SCAN+U+rVV10 single point with electric field gradients (18 atoms, 108 k-points, spin-polarised): 20 s on 16 vCPUs (Intel Xeon).", "r²SCAN+U+rVV10 single point (18 atoms, 108 k-points, spin-polarised): 34 s on 16 vCPUs (Intel Xeon).", "Together these used 14 vCPU-minutes."]}}